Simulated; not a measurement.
{"formula": "Sc3Au4Zn2Ga2", "space_group": "P-3m1", "property": "Mössbauer parameters", "of": {"nucleus": "197Au"}, "method": {"name": "r²SCAN", "program": "dft", "known_error": "Those of linear gold(I) were 11 to 38% too small, and those of square-planar gold(III) up to 1.9 mm/s off, most of all where the measured one is near zero."}, "notes": ["Spin–orbit coupling is left out, which can move the gradients at and beside Au. In our tests it moved some heavy elements' by next to nothing, and Bi's in Bi₂Se₃ by over half.", "The line was fitted to shifts from −1.47 to +2.45 mm/s, so one outside that range may be further off."], "caution": "Some of these results are doubtful; see the notes after them.", "structure": {"cell": {"a": 4.42, "c": 12.153}, "sites": [["Sc", "1a", 0, 0, 0], ["Sc", "2c", 0, 0, 0.2721], ["Au", "2d", "1/3", "2/3", 0.1235], ["Au", "2d", "1/3", "2/3", 0.6326], ["Zn", "2d", "1/3", "2/3", 0.4235], ["Ga", "2d", "1/3", "2/3", 0.8633]], "relaxed_in": "r²SCAN", "starting_structure": "a calculated one from the Alexandria database"}, "values": {"sites": {"Au1": {"isomer_shift_mm_per_s": null, "quadrupole_splitting_mm_per_s": 3.78, "Vzz_1e21_V_per_m2": 35.6, "asymmetry": 0, "Vzz_axis": "along c"}, "Au2": {"isomer_shift_mm_per_s": null, "quadrupole_splitting_mm_per_s": 0.87, "Vzz_1e21_V_per_m2": 8.24, "asymmetry": 0, "Vzz_axis": "along c (along its bonds to Ga and Zn)"}}}, "ground_state": {"method": "r²SCAN", "program": "dft", "energy_above_hull_meV_per_atom": 59, "magnetic_order": "none"}, "notes_on_the_results": {"notes": ["The parameters are for atoms at rest. Velocities are for the γ ray of 77.3 keV. The splitting has the sign of eQVzz, for the ground level's tabulated quadrupole moment Q of +547 mb (Stone, IAEA, INDC(NDS)-0833, 2021). A site's number counts its element's sites in the structure's order.", "At Au1 the isomer shift comes out as +4.57 mm/s.", "At Au2 the isomer shift comes out as +6.48 mm/s.", "At Au2, a coarser mesh of k-points changes the quadrupole splitting by 0.06 mm/s.", "By Löwdin's projections in the DFT code, Au1's d orbitals hold 9.56 electrons, and dxy + dx²−y² − (dxz + dyz)/2 − dz² is −0.09, with z along the axis of Vzz; Au2's d orbitals hold 9.67 electrons, and dxy + dx²−y² − (dxz + dyz)/2 − dz² is 0.00, with z along the axis of Vzz. These counts move charge from anions to cations, so they compare only between sites with like neighbours, and to about 0.03 electron. A positive imbalance makes Vzz more positive, but uneven p orbitals, which aren't counted, often outweigh it.", "The isomer shift is against a source in Pt, from the density at the nucleus by a straight line that is fitted to the measured shifts of 12 sites. It misses those by nearly a fifth of their range, so the shift isn't given as a value."]}, "run_times": {"this_property": ["r²SCAN single point with electric field gradients (11 atoms, 1,125 k-points): 57 s on 4 vCPUs (Intel Xeon).", "r²SCAN single point with electric field gradients on a coarser k-mesh as a check (11 atoms, 484 k-points): 82 s on 4 vCPUs (Intel Xeon).", "r²SCAN single point (11 atoms, 484 k-points): 52 s on 4 vCPUs (Intel Xeon).", "Together these used 13 vCPU-minutes."]}}